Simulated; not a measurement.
{"formula": "C14H10N6S4Zn", "space_group": "P2_12_12", "property": "point defect", "of": {"defect": "O on N's site", "site": ["N", "4c", 0.047, 0.8834, 0.9802]}, "method": {"name": "r²SCAN+rVV10 supercell at one k-point, searched from several starting structures in PBEsol, corrected for its size, and set against HSE06's band edges", "program": "VASP 6.6.1, with our DFT code for the band edges and the permittivity, and pydefect 0.10.1 for the correction"}, "notes": ["Only the nearest neighbours are listed, so longer bonds may be left out."], "caution": "Some of these results are doubtful; see the notes after them.", "structure": {"cell": {"a": 12.85, "b": 12.652, "c": 5.391}, "sites": [["Zn", "2a", 0, 0, 0.1842], ["C", "4c", 0.0343, 0.3807, 0.132], ["C", "4c", 0.0365, 0.4551, 0.9413], ["C", "4c", 0.0817, 0.8233, 0.8363], ["C", "4c", 0.1022, 0.2967, 0.1247], ["C", "4c", 0.109, 0.4448, 0.7505], ["C", "4c", 0.17, 0.0547, 0.5684], ["C", "4c", 0.1766, 0.3604, 0.7536], ["N", "4c", 0.047, 0.8834, 0.9802], ["N", "4c", 0.1107, 0.0511, 0.4029], ["N", "4c", 0.1705, 0.2893, 0.9375], ["H", "4c", 0.0225, 0.6151, 0.2801], ["H", "4c", 0.1033, 0.2334, 0.2596], ["H", "4c", 0.1153, 0.5029, 0.6039], ["H", "4c", 0.217, 0.2228, 0.9279], ["H", "4c", 0.2362, 0.3465, 0.6144], ["S", "4c", 0.1294, 0.7381, 0.6433], ["S", "4c", 0.2468, 0.5581, 0.206]], "relaxed_in": "r²SCAN+rVV10", "starting_structure": "a measured one from the Crystallography Open Database"}, "values": {"stable_charges": null, "transition_levels": null, "formation_energy_with_fermi_level_at_valence_band_top_eV": null, "formation_energy_with_fermi_level_in_mid_gap_eV": null}, "ground_state": {"method": "r²SCAN+rVV10", "program": "our DFT code", "energy_above_hull_meV_per_atom": 227, "magnetic_order": "none"}, "notes_on_the_results": {"notes": ["Charges from +1 to −1 were calculated, in a supercell of 140 atoms whose images lie 10.8 Å apart. There, at one mean-value k-point, away from Γ, VASP relaxed eleven defect structures with PBEsol, and then, with r²SCAN+rVV10, the best at each charge that the defect held. A relaxation stops, often at its first step in the second functional, once it is predicted to gain under 4 meV more in the first or 8 meV in the second, and that gain is counted. One that runs out of steps may have up to 50 meV left. The size correction (after Kumagai and Oba) uses a static permittivity of 5.1 to 5.4 by axis. Of three sites it is on the one that is lowest at a charge of +1, by 0.01 and 2.62 eV in PBEsol. Its other charges were started only there, and on another site its levels may differ.", "The band edges are HSE06's, by our DFT code, 2.6 eV apart. Aligned by the mean electrostatic potential, HSE06's valence-band top lies 0.40 eV below r²SCAN+rVV10's, and its conduction-band bottom 0.36 eV above r²SCAN+rVV10's, whose gap is 1.86 eV with the supercell's settings. Unless it is said below, a deep level stays put while those edges move, so its depth changes by that edge's shift.", "The defect's levels aren't settled, since at a charge of −1 a run didn't finish or didn't settle.", "The study goes on without counting those runs of the defect, so none of the numbers below is settled. That leaves no calculated state at a charge of −1, though one there may be stable. It may lie far lower, so any formation energy below may be far too high, and any charge beyond those that were calculated is a guess. As the Fermi level rises through the gap, the defect's charge goes from +1 to 0. (+1/0) isn't settled: at a charge of 0, the search for a trapped electron found only one that has at most a quarter of its orbital on any one atom, and whose depth this method can't give. It isn't known whether the defect can turn negative.", "At a charge of +1, it has 1 C at 1.16 Å, where N had 1 C at 1.17 Å, and lies 0.3 Å off the site, and one Zn atom has moved 1.1 Å away from the defect's site.", "Formation energy, not settled: 0.58 eV with the Fermi level in mid-gap (−0.74 eV at the valence-band top and 1.64 eV or less at the conduction-band bottom), with chemical potentials, counted from the elements at 0 K, of −2.47 eV for O and −0.09 eV for N, in equilibrium with elemental C, solid C₃H₆N₆, solid (NH₄)₂S₅ from the Materials Project, solid (NH₄)₂S from OQMD and solid NH₄CH₂O₂N from the Materials Project. By these energies the crystal can't form from H₂ and N₂ at 1000 K and 1 bar (−0.71 eV for H and −1.03 eV for N), so, of the growths that its competing phases allow, the one that needs the least of those gases is taken, whether or not it is the best. Where the energy is below zero, the defect would form until it had moved the Fermi level. These energies put the crystal 227 meV per atom above its competing phases of other formulas, so it is taken as level with them, which narrows the chemical potentials' range or fixes them.", "At a charge of −1 at least one starting structure didn't settle, or rearranged the whole cell, and is left out. At a charge of −1 the extra electrons spread widely from each of the search's usual starting structures that settled in PBEsol, whose conduction band lies too low. So three distorted starting structures were relaxed again at a k-point where that band lies 0.13 eV higher. None gave a settled structure with those electrons localised in the gap. A DX centre isn't ruled out.", "These further numbers aren't settled. At a charge of 0 the search for a trapped electron found one that is bound by 1.06 eV, but only 15% of it lies on its leading atom. The distortion that traps the electron costs 0.46 eV, so that its light would peak at 1.12 eV.", "The remaining notes are on the crystal's structure and ground state.", "In our tests on crystals of molecules, so narrow a gap in r²SCAN+rVV10 was typically 25 to 40% narrower than HSE06's, which may itself be too narrow."], "on_the_method": {"known_error": "Twenty donors' levels were 0.15 eV from measured ones on average, but the seven deeper than 0.1 eV were 0.4 off and the worst 1.4; formation energies were 0.5 eV off for Schottky and Frenkel pairs, nearly all in halides, and a like calculation of neutral oxygen vacancies was 0.8 eV off."}}, "run_times": {"this_property": ["Our DFT code, r²SCAN single point, 2 runs (70 atoms): 8 s (12 k-points) and 15 s (40 k-points) on 16 vCPUs (AMD EPYC).", "Our DFT code, r²SCAN single point with band energies, 3 runs (70 atoms): from 13 s (12 k-points, bands at 17 k-points) to 38 s (12 k-points, bands at 52 k-points) on 16 vCPUs (AMD EPYC), summing to 68 s.", "Our DFT code, HSE06 single point with band energies (70 atoms, 8 k-points, bands at 1 k-point): 3.1 min on 32 vCPUs (Intel Xeon).", "Our DFT code, r²SCAN DFPT Γ-point phonons, permittivity and Born charges with their ground state (70 atoms, 24 k-points, further k-points of its own for the field's response): 5.0 min on 16 vCPUs (AMD EPYC).", "pydefect, finite-size charge corrections, 15 runs: 2 to 7 s each on 4 vCPUs (AMD EPYC), summing to 49 s.", "Its runs, timed or not, include those on the perfect crystal, and any on an element, but not those behind its hull of competing phases."]}}